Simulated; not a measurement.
{"formula": "Sr3Pu2HfAs6", "space_group": "C2/m", "property": "magnetic ground state among collinear orders", "method": {"name": "r²SCAN+rVV10", "program": "dft", "known_error": "On compounds of Ce, Yb and the actinides in our tests, it told rightly whether a magnet has a net moment or is an antiferromagnet in 29 of 41, and gave moments to 30 of 43 that have no magnetic order."}, "notes": ["The moments are spins alone, and a site's is that within a sphere whose radius is about 0.4 of its atom's shortest bond.", "A label such as As2 counts that element's sites, in the structure's order.", "The values with spin–orbit coupling rest on a further run, with no atom moved and the spins started along c. All the others leave it out. A small change in an actinide's spin doesn't show that the coupling matters little.", "A partly filled 5f shell has several states in r²SCAN, and a calculation can end in one that is up to 0.1 eV per atom above the lowest, with another gap and another ranking of the magnetic orders.", "The moments on plutonium are the spins alone, without the orbital moment, which opposes the spin and is usually as large or larger. The real moments on plutonium, and their order, may be quite different, or they may vanish. With five 5f electrons plutonium's real moment is about 1 μB at most, and with six it is zero, so a larger spin here doesn't mean a larger real moment.", "The ground state's band edges weren't searched for again with spin–orbit coupling, so its gap with that may be too wide. The ground state's two gaps alone don't show whether spin–orbit coupling has inverted the bands."], "caution": "Some of these results are doubtful; see the notes after them.", "values": {"magnetic_order": "antiferromagnetic", "kind_of_order_is_decided_in_this_method": true, "net_moment_μB_per_formula_unit": 0.0, "site_moments_μB": {"Pu": [4.41, -4.41], "As2": [0.1, -0.1, 0.0]}, "with_spin_orbit": {"sizes_of_spin_moments_μB": {"Pu": 4.15}}, "without_it_on_the_same_k_points": {"sizes_of_spin_moments_μB": {"Pu": 4.42}}}, "structure": {"cell": {"a": 7.214, "b": 12.567, "c": 7.458, "beta": 109.06}, "sites": [["Sr", "2a", 0, 0, 0], ["Sr", "4g", 0, 0.3311, 0], ["Pu", "4h", 0, 0.1659, 0.5], ["Hf", "2d", 0, 0.5, 0.5], ["As", "4i", 0.2511, 0, 0.7167], ["As", "8j", 0.2323, 0.3396, 0.7151]], "relaxed_in": "r²SCAN+rVV10", "starting_structure": "a calculated one from the Alexandria database"}, "ground_state": {"method": "r²SCAN+rVV10", "program": "dft", "energy_above_hull_meV_per_atom": 6}, "notes_on_the_results": {"notes": ["By their coarse meshes of k-points, the list's energies can be several meV off.", "Spins are opposed in 2/3 of the Pu–Pu pairs at 4.18 Å. The spins form (110) layers 2.0 to 4.0 Å apart, two up and two down.", "This is the lowest state found from 12 collinear starts. The list's distances and energies, per Pu, are from rougher runs with fewer k-points, on the structure relaxed from parallel spins. With the two compared states relaxed and with the full k-points, this state lies 10.9 meV per Pu below parallel spins. The order that is lowest in the list has no final run to set against this one, so the pattern of the opposed spins is in doubt. The list leaves out further states, from +0.3 up.", "In its magnetic order, a distortion strains the crystal by up to 0.4%, which is averaged out in the structure that is given.", "In r²SCAN+rVV10, a gap as narrow as this crystal's is often half the real one, or less."]}}